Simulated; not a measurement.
{"formula": "Sc2RhPdAl4", "space_group": "Amm2", "property": "optical response and colour of a metal", "method": {"name": "r²SCAN", "program": "dft", "known_error": "In our tests on 21 metals, its reflectance near 633 nm missed the measured one by 4 percentage points in the median, but by 19 to 28 in copper, TiN and AuAl₂, and in an earlier test by 38 in VN."}, "notes": ["The spectrum is that of independent particles, without local fields or spin–orbit coupling. The free electrons' damping isn't calculated, but taken as 0.1 eV. The transitions between bands are smeared by 0.1 eV, and their lifetimes, which would smooth peaks and dips, are left out.", "A reflectance is a flat surface's at normal incidence, and the colour is that of its mirror reflection in daylight. They and ε are means over polarisations. The film is free-standing and has that mean ε, and the sunlight is AM1.5G. The sphere is far smaller than the wavelength, and a value for a range is a mean over photon energy.", "The lowest plasmon is taken as the first energy at which ε₁ rises through zero with an ε₂ under 2, or under 5 if that zero is sharp. The strongest peak of energy loss can lie far higher. Over 8 eV ε₁ often grazes zero, so the plasmon can be many eV wide, and another zero could have counted. Its energy hasn't been tested against measurement."], "structure": {"cell": {"a": 6.844, "b": 4.164, "c": 9.62}, "sites": [["Sc", "2a", 0, 0, 0], ["Sc", "2b", 0.5, 0, 0.1416], ["Rh", "2a", 0, 0, 0.2773], ["Pd", "2b", 0.5, 0, 0.8602], ["Al", "4c", 0.1962, 0, 0.7118], ["Al", "4c", 0.2993, 0, 0.4273]], "relaxed_in": "r²SCAN", "starting_structure": "a calculated one from the Open Quantum Materials Database"}, "values": {"unscreened_plasma_energy_of_free_electrons_eV": 4.17, "least_unscreened_plasma_energy_over_polarisations_eV": 3.67, "polarisation_of_plasmon_and_onset": "along b", "lowest_plasmon_eV": 15.56, "interband_onset_eV": null, "reflectance_percent": {"450 nm": 47, "550 nm": 52, "633 nm": 55, "650 nm": 56}, "permittivity_at_633_nm": {"ε1": -3.0, "ε2": 16}, "interband_ε2": {"0.5 eV": 54, "0.75 eV": 35, "1 eV": 28, "1.25 eV": 26, "1.5 eV": 24, "2 eV": 15, "3 eV": 12, "5 eV": 9.5}, "plasmonic_quality_−ε1/ε2_at_633_nm": 0.19, "colour_CIELAB": {"L*": 77, "a*": 2, "b*": 5, "C*": 5}, "sunlight_absorbed_by_an_opaque_piece_percent": 42, "daylight_through_a_10_nm_film_percent": 30, "width_of_hyperbolic_range_eV": 0.0, "absorption_of_a_small_sphere_in_water_um2_per_um3": {"400 to 700 nm": 19, "700 to 1350 nm": 5.8}, "mean_interband_ε2_from_800_to_2500_nm": 31}, "ground_state": {"method": "r²SCAN", "program": "dft", "energy_above_hull_meV_per_atom": 36, "magnetic_order": "none"}, "notes_on_the_results": {"notes": ["The free electrons' plasma energy is 4.17 eV (3.7 along a, 4.6 along b and 4.2 along c). The plasmon is given for light polarised along b, where the crystal conducts best. That polarisation's ε₁ first rises through zero at 2.48 eV, but with an ε₂ of 7.8 that is too damped to count as a plasmon. The lowest zero that is sharp, or has little loss, is the plasmon at 15.56 eV.", "For light polarised along b, the ε₂ of the transitions between bands is already over 1 at 0.3 eV, the lowest energy that is looked at, so no onset is given. A clear window, in which it stays under 1 just above the plasmon, is looked for only where the plasmon lies under 5 eV.", "At 633 nm, depending on the polarisation, it reflects 52% along a, 61% along b and 53% along c, a contrast of 9 points.", "The absorption of a small sphere of it in water has no strong, clear peak between 0.5 and 5 eV, but rises to 54 μm² per μm³ by 5 eV. The sphere's plasmon needs ε₁ near −3.5 and a small ε₂.", "From 2.28 eV to 5.05 eV, ε₁ is negative for one polarisation and positive for another, and that is the widest of several such stretches. But to count as hyperbolic it has to be larger in size than ε₂ in both, and no such range is 0.05 eV wide. Within that stretch it comes nearest at 2.71 eV, where ε is 0.00 + 18i along a, 2.8 + 8.8i along b and −3.7 + 12i along c."]}, "run_times": {"this_property": ["r²SCAN single point with independent-particle optics (8 atoms, 480 k-points, 240-point k-mesh for the optics, 97 bands, k·p interpolation between the k-points): 77 s on 4 vCPUs (AMD EPYC)."]}}